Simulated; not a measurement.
{"formula": "MgCdTe2", "space_group": "Pm", "property": "Pockels effect", "method": {"name": "r²SCAN perturbation theory for χ⁽²⁾, the Raman tensors and the Born charges, and r²SCAN+rVV10 finite displacements for the vibrations at Γ, in a clamped cell at 0 K and at low optical frequency", "program": "The DFT code, with our own scripts for combining those by Veithen, Gonze and Ghosez's formula", "known_error": "In our tests on ten bulk crystals with gaps over 1.5 eV in r²SCAN, a main entry was typically 16% from the measured one and 0.6 to 1.3 times it, but three or four times off against films of AlN and GaN, and other entries were rougher."}, "notes": ["r is in Voigt's notation, with x along a, y along b and z normal to both. Symmetry gives the entries that aren't listed, and all change sign in the inverted crystal.", "Each largest value is over all polarisations of the light and directions of the field. The field's sense, which isn't given, is the one that makes r positive, and its parts' signs follow that.", "A field E changes the refractive index n by −n³rE/2.", "The electrons' and the ions' parts are given for the six largest entries only.", "The values leave out spin–orbit coupling.", "The remaining notes are on the crystal's structure and ground state.", "The gap in r²SCAN+rVV10 is typically 20 to 30% too narrow, by our tests.", "With spin–orbit coupling a gap in r²SCAN+rVV10 is usually too narrow, so it needn't be nearer the real one than the gap without."], "caution": "The crystal's structure or ground state is in some doubt; see the notes after the results.", "structure": {"cell": {"a": 7.862, "b": 4.66, "c": 7.87, "beta": 108.48}, "sites": [["Mg", "1a", 0, 0, 0], ["Mg", "1b", 0.2502, 0.5, 0.2663], ["Cd", "1a", 0.5095, 0, 0.5082], ["Cd", "1b", 0.5025, 0.5, 0.003], ["Te", "1a", 0.1188, 0, 0.3823], ["Te", "1a", 0.6288, 0, 0.8831], ["Te", "1b", 0.1217, 0.5, 0.8805], ["Te", "1b", 0.6395, 0.5, 0.3842]], "relaxed_in": "r²SCAN+rVV10", "starting_structure": "a calculated one from the Alexandria database"}, "values": {"largest_r_pm_per_V": 4.13, "largest_n3r_pm_per_V": 59.1, "largest_n3r_over_the_permittivity_along_the_field_pm_per_V": 7.21, "of_the_largest_r": {"light_polarised": "at θ = 2° from z and φ = 0° from x", "field": "at θ = 2° from z and φ = 180° from x", "electrons_part_pm_per_V": 3.37, "ions_part_pm_per_V": 0.76, "clamped_permittivity_along_the_field": 8.2, "vibrations_that_give_most": [{"frequency_cm-1": 49, "part_pm_per_V": 0.64, "kinetic_energy": "67% on Te and 30% on Cd"}, {"frequency_cm-1": 115, "part_pm_per_V": 0.42, "kinetic_energy": "72% on Te and 24% on Cd"}, {"frequency_cm-1": 136, "part_pm_per_V": -0.37, "kinetic_energy": "54% on Cd and 45% on Te"}]}, "r_pm_per_V": {"r33": -4.12, "r62": -2.41, "r21": -2.22, "r42": 2.07, "r23": 1.95, "r11": 1.03, "r51": 0.89, "r13": 0.79, "r53": -0.15, "r31": 0.07}, "electrons_parts_pm_per_V": {"r33": -3.37, "r62": -2.1, "r21": -1.88, "r42": 1.83, "r23": 1.75, "r11": 0.96}, "ions_parts_pm_per_V": {"r33": -0.75, "r62": -0.32, "r21": -0.34, "r42": 0.23, "r23": 0.2, "r11": 0.07}, "refractive_indices_for_light_polarised": {"at θ = 80° from z and φ = 0° from x": 2.36, "at θ = 10° from z and φ = 180° from x": 2.433, "along b": 2.506}}, "ground_state": {"method": "r²SCAN+rVV10", "program": "dft", "energy_above_hull_meV_per_atom": 71, "magnetic_order": "none"}, "notes_on_the_results": {"notes": ["The electrons' response keeps r²SCAN's own gap, which is about 1.8 eV on its k-mesh, though a mesh can miss the band edges. The cell is clamped, as above its acoustic resonances, so the part that a piezoelectric strain adds is left out.", "The product n³r is largest for about the same light and field as r.", "The ratio of n³r to the clamped permittivity along the field is largest for about the same light and field as r.", "The remaining notes are on the crystal's structure and ground state.", "Another structure of this formula, one from the Materials Project in space group R3m, lies 68 meV per atom below the crystal."]}, "run_times": {"this_property": ["r²SCAN DFPT Raman tensors and χ⁽²⁾ with their ground state (8 atoms, 45 k-points, 360-point k-mesh for the density and further k-points of its own for the field's response): 11 min on 16 vCPUs (AMD EPYC).", "r²SCAN+rVV10 finite-difference Γ-point phonons with their ground state (8 atoms, 54 k-points): 83 s on 16 vCPUs (AMD EPYC).", "r²SCAN DFPT permittivity and Born charges with their ground state (8 atoms, 54 k-points, 128-point k-mesh for the density and further k-points of its own for the field's response): 2.1 min on 16 vCPUs (AMD EPYC).", "Together these used 3.8 vCPU-hours."]}}